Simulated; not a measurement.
{"material": "amorphous Al₇₂Zr₁₇Si₁₁ oxide", "family": "silicate glasses and oxynitrides", "design": {"base": "Al", "second": "Si", "second_percent": 11, "third": "Zr", "third_percent": 17, "fourth": null, "fourth_percent": 0, "nitrogen": 0}, "nominal_atomic_percent": {"Al": 27.27, "O": 62.12, "Si": 4.17, "Zr": 6.44}, "method": "One cell of this glass, which learned potentials quenched from the melt and DFT then relaxed. One cell's values scatter about the glass's. Springs kept the hot anions from pairing. So fast a quench leaves more disorder than a real glass has, and the composition may really crystallise or unmix. VASP then calculated the cells in r²SCAN+rVV10 at one k-point, without spin. A cell counts as relaxed if no force is over 0.15 eV/Å. A learned potential proposes how the ions follow a strain or a field, and directions in which it slides are pinned. That can leave one cell's modulus a fifth too high. The moduli are Voigt's averages, an upper bound. Neighbours are counted within 1.32 times the cation's usual distance to its three nearest anions, and their means are over the cations. The mean bond length averages each kind of bond's median. The formation energy is from the elements' crystals and molecules, whose runs had their own cutoff and k-meshes, with no correction. The electrons' responses are plain r²SCAN's. The spectrum is of independent electrons on a finer mesh, with the empty bands raised by HSE06's shift. Tauc's line is fitted where α is 30,000 to 200,000 per cm, and no gap is given where it ends well below the cells' lowest transitions. The index is at 633 nm, from ε∞ in a finite field, with that spectrum's dispersion.", "check_against_measurements": {"summary": "Against measurements on dense films and bulk glasses of oxides and oxynitrides, this method's mean error, and its root-mean-square error in a change, were: density 1% low and 5% (45 cases); Young's modulus 18% low and 21% (29 cases); index 1% high and 3% (34 cases); dielectric constant κ 3% low and 37% (76 cases); Tauc gap 13% low and 23% (31 cases, and 1 with no value). Over amorphous materials of all sorts, they were 1% high and 2% for 50 bond lengths, and 1% high and 13% for 53 coordination numbers. No formation energy or thermal conductivity was compared.", "properties": {"density": {"bar": "met", "least_change_taken_as_resolved": "12%"}, "Young's modulus": {"bar": "missed, with an error in a change of 21% (23% among films), against a bar of 11% and 64% for predicting no change", "least_change_taken_as_resolved": "26%"}, "refractive index": {"bar": "missed, with an error in a change of 4.1% among films, against a bar of 3.5% and 19% for predicting no change", "least_change_taken_as_resolved": "7%"}, "dielectric constant κ": {"bar": "missed, with an error in a change of 37% (45% among films), against a bar of 15% and 90% for predicting no change", "least_change_taken_as_resolved": "45%"}, "Tauc gap": {"bar": "missed, with an error in a change of 23%, against a bar of 9% and 39% for predicting no change", "least_change_taken_as_resolved": "26%"}, "mean bond length": {"bar": "missed, with an error in a change of 2.7% among films, against a bar of 2% and 22% for predicting no change", "least_change_taken_as_resolved": "4%"}, "mean coordination number": {"bar": "missed, with an error in a change of 13% (15% among films), against a bar of 10% and 69% for predicting no change", "least_change_taken_as_resolved": "17%"}}}, "atoms_in_the_cell": {"Al": 28, "O": 62, "Si": 4, "Zr": 6}, "density_g_per_cm3": 3.245, "youngs_modulus_gpa": 113.949, "mean_coordination": 4.553, "mean_bond_length_angstrom": 1.85, "formation_energy_ev_per_atom": -3.233, "static_dielectric_constant": 8.449, "refractive_index": 1.705, "tauc_gap_ev": 5.438, "bulk_modulus_gpa": 91.316, "shear_modulus_gpa": 44.097, "electronic_dielectric_constant": 2.852, "hse06_gap_between_levels_at_gamma_ev": 5.112, "failures": [], "structure_from_the_learned_potential": {"cubic_cell_side_angstrom": 10.719, "positions_angstrom": {"Al": [[1.32, 9.205, 7.975], [1.012, 4.17, 4.78], [5.549, 1.288, 10.064], [1.962, 2.821, 2.273], [3.061, 9.854, 5.327], [1.807, 6.787, 8.504], [3.831, 8.335, 2.087], [8.481, 7.947, 1.333], [7.137, 5.735, 6.876], [0.513, 1.637, 7.669], [4.991, 3.678, 1.516], [8.364, 9.865, 6.569], [9.88, 7.236, 6.581], [3.935, 0.496, 1.5], [3.735, 8.861, 9.945], [5.698, 6.708, 1.205], [6.895, 1.285, 5.238], [8.875, 5.073, 4.359], [2.334, 4.265, 7.75], [4.299, 5.547, 6.501], [1.72, 1.279, 4.946], [1.079, 9.902, 2.649], [5.911, 4.058, 4.463], [9.422, 2.3, 5.75], [9.403, 8.349, 4.226], [8.878, 5.305, 0.942], [7.959, 2.895, 2.721], [3.528, 5.353, 3.208]], "O": [[4.953, 1.844, 0.935], [0.208, 8.543, 3.415], [6.303, 10.465, 10.185], [10.265, 4.399, 0.053], [4.156, 1.58, 8.998], [9.614, 6.646, 4.798], [3.469, 3.676, 2.446], [4.632, 8.993, 8.487], [0.042, 1.613, 10.601], [2.031, 3.322, 0.26], [7.583, 9.336, 8.087], [9.723, 2.586, 7.808], [7.951, 4.275, 10.401], [4.966, 5.427, 2.085], [1.477, 5.145, 9.115], [1.864, 2.746, 4.135], [0.404, 7.59, 7.77], [4.013, 3.88, 7.203], [1.041, 0.157, 8.529], [3.054, 6.165, 7.512], [8.213, 2.371, 4.383], [6.534, 0.503, 3.725], [10.461, 0.134, 2.111], [9.728, 8.939, 5.94], [2.157, 9.106, 6.518], [6.565, 4.679, 8.128], [5.801, 2.681, 5.558], [1.678, 5.884, 0.801], [3.118, 0.897, 5.961], [1.54, 5.278, 3.526], [6.251, 3.36, 2.833], [9.853, 6.796, 1.479], [8.672, 0.558, 9.383], [8.437, 8.985, 10.685], [4.359, 9.979, 2.593], [8.398, 0.841, 6.205], [8.65, 4.585, 2.634], [8.645, 2.014, 1.317], [3.447, 10.483, 10.63], [5.835, 0.379, 6.617], [4.619, 9.098, 5.164], [7.425, 6.553, 0.886], [1.405, 4.516, 6.369], [1.832, 2.591, 8.325], [8.191, 8.622, 2.971], [0.296, 1.416, 5.933], [2.17, 8.318, 9.311], [8.568, 6.492, 7.324], [4.44, 5.053, 4.766], [2.324, 1.186, 1.612], [7.281, 5.005, 5.188], [2.048, 8.787, 1.679], [5.309, 4.333, 10.564], [1.963, 10.513, 4.055], [6.759, 2.419, 9.389], [0.202, 2.769, 2.275], [5.656, 6.715, 6.681], [4.385, 7.745, 0.417], [5.621, 7.867, 2.52], [7.261, 8.986, 5.479], [9.991, 3.909, 5.068], [3.115, 7.084, 3.107]], "Si": [[1.14, 4.658, 10.654], [7.744, 9.979, 9.645], [10.244, 1.571, 1.468], [6.538, 4.065, 9.592]], "Zr": [[5.671, 8.842, 6.934], [1.105, 6.961, 2.379], [8.989, 2.465, 9.721], [2.19, 1.407, 10.054], [6.205, 9.332, 3.718], [4.514, 1.871, 7.01]]}}, "structure_relaxed_by_dft": {"cubic_cell_side_angstrom": 10.72, "positions_angstrom": {"Al": [[1.323, 9.205, 7.977], [1.011, 4.166, 4.778], [5.545, 1.288, 10.065], [1.958, 2.825, 2.262], [3.068, 9.861, 5.328], [1.805, 6.783, 8.503], [3.83, 8.34, 2.098], [8.487, 7.946, 1.329], [7.141, 5.735, 6.873], [0.514, 1.638, 7.669], [4.983, 3.681, 1.514], [8.371, 9.872, 6.577], [9.882, 7.236, 6.582], [3.937, 0.5, 1.506], [3.737, 8.86, 9.948], [5.7, 6.72, 1.216], [6.904, 1.29, 5.24], [8.872, 5.074, 4.353], [2.342, 4.255, 7.76], [4.298, 5.545, 6.502], [1.721, 1.279, 4.944], [1.074, 9.903, 2.654], [5.913, 4.055, 4.461], [9.423, 2.314, 5.768], [9.396, 8.354, 4.228], [8.868, 5.303, 0.941], [7.948, 2.883, 2.724], [3.528, 5.354, 3.211]], "O": [[4.954, 1.845, 0.938], [0.197, 8.548, 3.412], [6.31, 10.473, 10.197], [10.253, 4.402, 0.045], [4.154, 1.57, 8.999], [9.609, 6.648, 4.799], [3.462, 3.679, 2.445], [4.632, 9.001, 8.487], [0.036, 1.611, 10.597], [2.021, 3.315, 0.259], [7.583, 9.341, 8.091], [9.725, 2.596, 7.803], [7.928, 4.266, 10.42], [4.966, 5.428, 2.08], [1.479, 5.14, 9.116], [1.849, 2.741, 4.117], [0.41, 7.589, 7.765], [4.026, 3.878, 7.216], [1.048, 0.158, 8.528], [3.053, 6.158, 7.514], [8.218, 2.383, 4.39], [6.553, 0.519, 3.714], [10.463, 0.146, 2.125], [9.73, 8.94, 5.945], [2.163, 9.118, 6.521], [6.58, 4.671, 8.124], [5.812, 2.684, 5.563], [1.677, 5.877, 0.81], [3.124, 0.902, 5.953], [1.543, 5.282, 3.535], [6.243, 3.359, 2.832], [9.849, 6.789, 1.479], [8.685, 0.561, 9.37], [8.44, 8.987, 10.684], [4.369, 9.984, 2.594], [8.404, 0.846, 6.211], [8.642, 4.577, 2.634], [8.639, 2.011, 1.319], [3.454, 10.48, 10.64], [5.846, 0.382, 6.611], [4.628, 9.107, 5.17], [7.42, 6.559, 0.883], [1.429, 4.481, 6.363], [1.828, 2.59, 8.339], [8.19, 8.621, 2.967], [0.297, 1.425, 5.933], [2.175, 8.314, 9.308], [8.569, 6.496, 7.327], [4.442, 5.048, 4.77], [2.326, 1.19, 1.607], [7.28, 5.012, 5.182], [2.05, 8.787, 1.688], [5.281, 4.306, 10.551], [1.965, 10.509, 4.055], [6.757, 2.411, 9.382], [0.199, 2.791, 2.253], [5.658, 6.711, 6.686], [4.393, 7.75, 0.421], [5.617, 7.866, 2.536], [7.269, 8.994, 5.48], [9.994, 3.921, 5.075], [3.111, 7.083, 3.109]], "Si": [[1.131, 4.656, 10.653], [7.751, 9.988, 9.645], [10.241, 1.579, 1.463], [6.523, 4.057, 9.589]], "Zr": [[5.68, 8.839, 6.937], [1.105, 6.962, 2.386], [8.986, 2.478, 9.713], [2.185, 1.398, 10.06], [6.215, 9.348, 3.711], [4.526, 1.869, 7.012]]}}, "run_times": ["melt and quench on the learned potential PET-MAD-S 1.6 (with VASP's single points, to correct its pressure), 6 runs (98 to 103 atoms): 2,510 to 5,748 s each on 4 vCPUs (AMD EPYC, Intel Xeon).", "r²SCAN+rVV10 relaxation in VASP, 6 runs (98 to 103 atoms): 232 to 662 s each on 16 vCPUs (AMD EPYC).", "r²SCAN response to a field in VASP, 4 runs (98 to 103 atoms): 640 to 1,615 s each on 16 vCPUs (AMD EPYC).", "r²SCAN+rVV10 force constants in VASP, 4 runs (98 to 103 atoms): 448 to 637 s each on 16 vCPUs (AMD EPYC, Intel Xeon).", "r²SCAN+rVV10 elastic constants in VASP, 6 runs (98 to 103 atoms): 669 to 1,444 s each on 16 vCPUs (AMD EPYC, Intel Xeon).", "HSE06 levels in VASP, 4 runs (98 to 103 atoms): 153 to 345 s each on 16 vCPUs (AMD EPYC).", "r²SCAN optical spectrum in VASP, 4 runs (98 to 103 atoms): 272 to 892 s each on 16 vCPUs (AMD EPYC, Intel Xeon)."]}